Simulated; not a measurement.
{"material": "amorphous SiO₂/largely crystalline HfO₂ with an oxide layer of 75% Sr and 25% Li", "family": "dipole layers between amorphous silica and largely crystalline hafnia", "design": {"dopant": "Sr", "codopant": "Li", "share": 25}, "added_cations_1e14_per_cm2": {"Li": 1.81, "Sr": 5.44}, "method": "Learned potentials made this structure. NEP89 quenched the two films, and PET-MAD relaxed them, and then, with every mass set to 25 u, melted the middle of the stack at 5000 K, held it at 3200 K for 4.5 ps, cooled it to 1400 K in 9 ps and then to 100 K, and relaxed it. r²SCAN at 500 eV (PAW, Γ point, dipole correction) then relaxed it for up to 12 steps, towards 0.12 eV/Å. Atoms tagged 0 stayed where the potentials put them, and those tagged 2 moved as one body. The undoped stacks' and crystalline oxides' values were calculated beforehand in the DFT code, with the same PAW files. A threshold shift is the vacuum step of a blank, which is the same stack with a layer of HfO₂, less this stack's.", "check_against_measurements": "This method missed its check: for six elements, differences between mean shifts were 0.32 V off, where 0.25 was allowed and predicting no change gives 0.44. That supports a large change's direction, and not its size. The other quantities are unchecked. No measured shift was compared for Li. Measured with Sr alone, in other stacks: the most negative of five caps of unknown dose (Kirsch et al., Applied Physics Letters, 2008), whose shifts were 0.25 to 0.6 V in size (Sivasubramani et al., VLSI Symposium 2007).", "limits": "There is no silicon channel, gate metal or fixed charge, and the layer was put at the interface by hand. The potentials have no explicit long-range electrostatics. PET-MAD's energies favour large dipoles more than r²SCAN's do, so it probably exaggerates differences between layers. The slab's free faces can set its gap. The melt's height is fixed by an assumed volume for each oxide, which the added thickness mostly repeats.", "note": "This is one small glass. Its step scatters from glass to glass by 0.6 to 1.2 V, depending on the layer, so only the mean of many is a prediction. A state's shares are as the DFT code divides it among the atoms, and another division would give other shares.", "zero_of_the_shifts": "The blank only adds HfO₂ to HfO₂, which should shift nothing, yet its vacuum step lies 0.26 ± 0.05 V from that of the stack with no layer, for an unknown cause. So the zero of these shifts is unsure by about that much, and those from the blank were mostly more negative than the measured ones.", "threshold_shift_of_all_cells_V": {"mean": -1.219, "standard_error": 0.075, "cells": 128, "mean_from_the_stack_with_no_layer": -0.954}, "r2SCAN": {"vacuum_step_hafnia_less_silica_eV": -1.72, "slab_gap_eV": 3.786, "highest_filled_state_shares": {"O": 0.93, "Si": 0.04, "Hf": 0.0, "Sr": 0.0, "Li": 0.03}, "lowest_empty_state_shares": {"O": 0.51, "Si": 0.01, "Hf": 0.43, "Sr": 0.05, "Li": 0.0}, "threshold_shift_V": 0.804, "largest_force_left_eV_per_angstrom": 0.095, "dopants": {"Li": {"effective_coordination_number": 2.37, "oxygen_bond_angstrom": 1.924, "share_of_its_oxygens_on_Si": 1.0, "share_of_its_oxygens_on_Hf": 0.0}, "Sr": {"effective_coordination_number": 5.56, "oxygen_bond_angstrom": 2.539, "share_of_its_oxygens_on_Si": 0.58, "share_of_its_oxygens_on_Hf": 0.62}}, "Si_O_Si_bridges": 41, "oxygens_on_one_Si": 14, "O_O_bonds": 0}, "structure_from_the_learned_potentials": {"cell_angstrom": [10.5, 10.5, 29.0], "elements": "O O O O O O O O O O Si O O Si O Si O Si Si Si O O Si O Si Si O O O O O O O O O Si Si Si Si O O O O Si Si Si Si O O O O O O Si O Si Si Si O Si Si O O O Si O O O O O O O O O Hf O O Hf O O O O Hf Hf O Hf Hf O O O O O O O Hf Hf Hf O O O Hf O O O O Hf O O O O O Hf Hf O O O O Hf O O O Hf Hf O O Hf Hf O O O Hf O Hf O O Hf Hf O Hf O Hf O O O O O Sr O O Sr Li Sr O Sr Li O O Sr Sr", "tags": "111111010110011001101100110001111110100000001100101011010100010101000000212212122222111121121111122112211112221212222211212122112222211111212211111111111111111", "positions_angstrom": [[0.672, 5.619, 15.008], [3.848, 6.05, 10.679], [7.443, 0.156, 12.747], [1.293, 0.53, 10.174], [10.072, 4.616, 12.787], [9.356, 1.861, 12.738], [4.453, 9.65, 6.877], [5.412, 1.744, 12.461], [8.537, 1.467, 6.429], [9.904, 9.835, 13.299], [3.626, 5.655, 12.237], [7.376, 3.233, 5.116], [0.946, 4.693, 7.118], [3.949, 2.529, 12.446], [5.838, 10.46, 10.603], [6.876, 3.673, 9.039], [5.668, 2.308, 6.641], [5.912, 0.217, 12.177], [1.744, 2.097, 10.399], [7.638, 4.477, 6.157], [7.488, 4.626, 10.18], [6.976, 2.1, 9.519], [7.037, 1.801, 5.901], [3.736, 7.984, 8.936], [8.021, 4.24, 16.506], [10.407, 10.316, 9.638], [4.227, 7.091, 6.53], [0.634, 2.072, 6.709], [2.06, 8.692, 7.011], [9.902, 8.327, 15.331], [4.33, 4.187, 12.538], [2.078, 5.55, 12.674], [8.099, 7.905, 13.385], [0.815, 2.813, 11.514], [9.339, 10.296, 10.858], [10.15, 5.696, 7.141], [9.605, 8.212, 13.763], [1.544, 3.213, 7.447], [5.978, 0.838, 9.288], [6.539, 0.26, 5.524], [0.088, 8.867, 8.843], [5.784, 6.479, 8.506], [7.687, 3.846, 7.655], [4.573, 2.698, 7.767], [4.531, 8.357, 13.821], [4.851, 7.062, 9.787], [0.469, 8.68, 7.261], [9.09, 5.178, 6.016], [6.01, 7.465, 10.785], [5.279, 3.87, 8.681], [5.058, 9.512, 12.816], [10.352, 9.984, 6.485], [3.241, 2.249, 10.994], [9.013, 0.315, 12.349], [9.738, 0.863, 8.616], [0.007, 3.015, 12.909], [5.798, 6.813, 6.899], [0.634, 5.767, 13.405], [4.536, 1.378, 8.723], [9.944, 0.983, 7.015], [3.575, 8.362, 7.347], [7.976, 4.966, 18.03], [6.461, 5.6, 6.07], [0.736, 2.851, 14.332], [6.073, 9.755, 6.74], [3.178, 1.961, 13.696], [9.519, 5.755, 8.635], [6.605, 8.215, 6.588], [3.15, 3.108, 7.106], [6.627, 10.364, 8.156], [1.504, 2.949, 9.035], [10.481, 7.232, 6.744], [4.529, 1.238, 22.067], [2.737, 10.403, 20.238], [1.027, 7.959, 23.456], [1.024, 9.213, 21.873], [5.823, 0.304, 16.356], [6.275, 5.374, 22.356], [1.266, 2.532, 17.607], [1.029, 6.488, 22.069], [6.275, 4.0, 23.826], [8.023, 9.215, 21.874], [9.776, 5.376, 22.356], [4.528, 2.707, 23.458], [7.825, 9.892, 18.029], [8.072, 8.936, 19.734], [8.217, 3.893, 19.701], [9.983, 2.678, 19.634], [8.026, 6.49, 22.066], [1.18, 5.253, 17.925], [2.782, 5.202, 20.194], [1.03, 3.962, 21.876], [3.22, 8.988, 14.555], [6.305, 4.485, 20.238], [2.885, 6.287, 18.349], [0.982, 3.945, 19.676], [9.84, 1.594, 17.736], [2.778, 1.56, 23.884], [2.776, 4.001, 23.835], [5.565, 8.262, 15.09], [4.454, 3.828, 19.731], [9.772, 1.561, 23.884], [2.778, 6.811, 23.884], [0.918, 0.092, 18.331], [7.824, 2.137, 18.539], [4.572, 8.816, 19.878], [9.826, 8.001, 19.149], [6.276, 9.251, 23.832], [8.027, 1.243, 22.058], [4.526, 6.49, 22.065], [2.626, 2.69, 19.822], [9.774, 0.125, 22.357], [6.33, 0.819, 18.307], [6.275, 6.809, 23.883], [9.776, 6.811, 23.882], [4.532, 9.214, 21.871], [4.524, 3.962, 21.875], [2.776, 0.125, 22.356], [4.436, 10.051, 18.355], [8.007, 5.566, 15.562], [1.025, 1.238, 22.073], [4.25, 9.444, 16.354], [4.528, 7.959, 23.456], [9.673, 10.283, 20.309], [2.777, 9.252, 23.825], [8.026, 2.709, 23.452], [1.26, 3.954, 16.048], [9.807, 5.129, 20.247], [8.026, 3.967, 21.87], [6.281, 1.558, 23.881], [8.025, 7.96, 23.457], [9.775, 4.003, 23.828], [6.279, 0.122, 22.356], [2.673, 7.888, 19.582], [6.662, 3.448, 16.188], [0.837, 9.224, 19.772], [2.748, 1.105, 18.526], [6.269, 10.44, 20.195], [1.026, 2.711, 23.461], [9.684, 0.724, 16.067], [2.777, 5.373, 22.361], [9.771, 9.252, 23.829], [9.5, 3.471, 16.63], [4.492, 5.174, 18.281], [3.129, 4.325, 15.978], [6.281, 7.874, 19.643], [7.12, 6.055, 12.341], [3.023, 0.567, 16.504], [3.82, 7.613, 17.154], [7.837, 9.803, 15.422], [7.767, 6.313, 9.164], [5.533, 5.893, 16.204], [0.132, 7.23, 12.95], [9.71, 6.668, 17.007], [9.454, 4.533, 9.926], [4.75, 2.189, 18.502], [4.4, 6.807, 13.195], [4.606, 2.418, 15.634], [1.281, 0.298, 14.792]]}, "structure_after_r2SCAN": {"cell_angstrom": [10.5, 10.5, 29.0], "elements": "O O O O O O O O O O Si O O Si O Si O Si Si Si O O Si O Si Si O O O O O O O O O Si Si Si Si O O O O Si Si Si Si O O O O O O Si O Si Si Si O Si Si O O O Si O O O O O O O O O Hf O O Hf O O O O Hf Hf O Hf Hf O O O O O O O Hf Hf Hf O O O Hf O O O O Hf O O O O O Hf Hf O O O O Hf O O O Hf Hf O O Hf Hf O O O Hf O Hf O O Hf Hf O Hf O Hf O O O O O Sr O O Sr Li Sr O Sr Li O O Sr Sr", "tags": "111111010110011001101100110001111110100000001100101011010100010101000000212212122222111121121111122112211112221212222211212122112222211111212211111111111111111", "positions_angstrom": [[0.368, 5.453, 14.835], [3.717, 5.928, 10.559], [7.247, 0.021, 12.714], [1.174, 0.467, 10.233], [9.82, 4.491, 12.612], [9.131, 1.74, 12.517], [4.453, 9.65, 6.877], [5.194, 1.607, 12.523], [8.537, 1.467, 6.429], [9.709, 9.69, 13.137], [3.408, 5.519, 12.097], [7.376, 3.233, 5.116], [0.946, 4.693, 7.118], [3.748, 2.415, 12.412], [5.74, 10.427, 10.571], [6.876, 3.673, 9.039], [5.668, 2.308, 6.641], [5.716, 0.108, 12.15], [1.642, 2.034, 10.363], [7.638, 4.477, 6.157], [7.48, 4.622, 10.184], [6.969, 2.097, 9.542], [7.037, 1.801, 5.901], [3.736, 7.984, 8.936], [7.578, 4.058, 16.27], [10.312, 10.272, 9.634], [4.227, 7.091, 6.53], [0.634, 2.072, 6.709], [2.06, 8.692, 7.011], [9.757, 8.212, 15.215], [4.109, 4.07, 12.486], [1.838, 5.414, 12.497], [7.88, 7.808, 13.383], [0.69, 2.757, 11.445], [9.128, 10.165, 10.738], [10.15, 5.696, 7.141], [9.413, 8.1, 13.659], [1.544, 3.213, 7.447], [5.978, 0.838, 9.288], [6.539, 0.26, 5.524], [0.088, 8.867, 8.843], [5.784, 6.479, 8.506], [7.687, 3.846, 7.655], [4.573, 2.698, 7.767], [4.241, 8.21, 13.684], [4.785, 6.985, 9.775], [0.469, 8.68, 7.261], [9.09, 5.178, 6.016], [5.873, 7.335, 10.864], [5.279, 3.87, 8.681], [4.865, 9.392, 12.767], [10.352, 9.984, 6.485], [3.142, 2.132, 10.934], [8.79, 0.177, 12.229], [9.738, 0.863, 8.616], [-0.239, 2.891, 12.753], [5.798, 6.813, 6.899], [0.396, 5.631, 13.235], [4.536, 1.378, 8.723], [9.944, 0.983, 7.015], [3.575, 8.362, 7.347], [7.489, 4.738, 17.813], [6.461, 5.6, 6.07], [0.394, 2.681, 14.21], [6.073, 9.755, 6.74], [2.869, 1.866, 13.596], [9.519, 5.755, 8.635], [6.605, 8.215, 6.588], [3.15, 3.108, 7.106], [6.627, 10.364, 8.156], [1.504, 2.949, 9.035], [10.481, 7.232, 6.744], [3.988, 0.914, 21.891], [2.205, 10.11, 20.06], [0.486, 7.635, 23.281], [0.483, 8.888, 21.698], [5.372, 0.062, 16.228], [5.735, 5.05, 22.18], [0.791, 2.271, 17.393], [0.488, 6.163, 21.893], [5.734, 3.675, 23.651], [7.482, 8.89, 21.698], [9.236, 5.052, 22.181], [3.988, 2.383, 23.282], [7.327, 9.602, 17.872], [7.564, 8.624, 19.561], [7.687, 3.645, 19.481], [9.464, 2.421, 19.422], [7.485, 6.166, 21.89], [0.666, 5.008, 17.756], [2.248, 4.926, 20.012], [0.489, 3.637, 21.701], [2.892, 8.831, 14.353], [5.785, 4.199, 20.061], [2.389, 6.017, 18.17], [0.455, 3.686, 19.513], [9.355, 1.372, 17.52], [2.238, 1.235, 23.708], [2.235, 3.676, 23.659], [5.194, 8.046, 15.01], [3.934, 3.562, 19.551], [9.231, 1.237, 23.708], [2.238, 6.487, 23.708], [0.399, -0.148, 18.167], [7.304, 1.896, 18.321], [4.047, 8.523, 19.699], [9.316, 7.722, 18.961], [5.735, 8.927, 23.656], [7.486, 0.918, 21.882], [3.986, 6.165, 21.889], [2.1, 2.42, 19.639], [9.233, -0.199, 22.181], [5.847, 0.528, 18.175], [5.734, 6.484, 23.708], [9.236, 6.486, 23.707], [3.992, 8.89, 21.696], [3.983, 3.638, 21.7], [2.235, -0.199, 22.181], [3.944, 9.8, 18.21], [7.606, 5.386, 15.32], [0.485, 0.913, 21.898], [3.809, 9.198, 16.213], [3.987, 7.634, 23.28], [9.14, 9.976, 20.135], [2.236, 8.928, 23.65], [7.486, 2.385, 23.277], [0.838, 3.762, 15.918], [9.274, 4.847, 20.068], [7.486, 3.642, 21.695], [5.74, 1.234, 23.705], [7.485, 7.635, 23.282], [9.234, 3.678, 23.652], [5.738, -0.202, 22.18], [2.146, 7.61, 19.395], [6.207, 3.307, 15.918], [0.313, 8.953, 19.59], [2.242, 0.834, 18.37], [5.753, 10.138, 20.039], [0.486, 2.386, 23.285], [9.193, 0.521, 15.854], [2.237, 5.048, 22.185], [9.231, 8.928, 23.653], [9.039, 3.274, 16.42], [4.019, 4.946, 18.15], [2.705, 4.136, 15.917], [5.754, 7.589, 19.459], [6.996, 5.864, 12.407], [2.575, 0.315, 16.365], [3.323, 7.372, 17.0], [7.416, 9.52, 15.275], [7.763, 6.327, 9.202], [5.007, 5.63, 16.003], [-0.123, 7.093, 12.792], [9.292, 6.471, 16.776], [9.445, 4.598, 10.0], [4.265, 1.93, 18.344], [4.114, 6.668, 13.088], [4.181, 2.181, 15.581], [0.91, 0.156, 14.656]]}, "run_times": ["melt and quench of 2 cells with the learned potential PET-MAD, 64 runs (159 atoms): 2,457 to 6,247 s each on 4 vCPUs (AMD EPYC, Intel Xeon).", "r²SCAN relaxation, 128 runs (159 atoms): 148 to 805 s each on 16 vCPUs (AMD EPYC, Intel Xeon).", "HSE06 single point, 4 runs (159 atoms): 485 to 818 s each on 16 vCPUs (AMD EPYC, Intel Xeon)."]}